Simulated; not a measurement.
{"formula": "Cu5Zn", "space_group": "Cmmm", "property": "plasma frequency and Fermi velocity", "method": {"name": "r²SCAN", "program": "The DFT code and BoltzTraP2 26.3.1", "known_error": "In our tests on 28 metals, its plasma frequencies missed the measured ones by 13% in the median and were mostly too high, most of all in the magnets Fe and FeSn, at 1.7 and 2.6 times the measured."}, "notes": ["BoltzTraP2 interpolated the bands from 3284 irreducible k-points. The sums over the Fermi surface are at 300 K, without spin–orbit coupling. The plasma frequency is Drude's, unscreened. All electrons are taken to have one mean free path λ, which isn't calculated. Correlations that make electrons heavier are left out."], "structure": {"cell": {"a": 3.574, "b": 10.871, "c": 3.63}, "sites": [["Cu", "2a", 0, 0, 0], ["Cu", "4i", 0, 0.3317, 0], ["Cu", "4j", 0, 0.1676, 0.5], ["Zn", "2c", 0.5, 0, 0.5]], "relaxed_in": "r²SCAN", "starting_structure": "a calculated one from the Alexandria database"}, "values": {"plasma_frequency_eV": 8.83, "rms_fermi_velocity_1e5_m_per_s": 11.2, "resistivity_times_mean_free_path_1e-16_ohm_m2": 7.21, "lowest_plasma_frequency_eV": 8.73, "highest_plasma_frequency_eV": 9.02, "resistivity_times_mean_free_path_along_best_axis_1e-16_ohm_m2": 6.91, "resistivity_times_mean_free_path_along_worst_axis_1e-16_ohm_m2": 7.54}, "ground_state": {"method": "r²SCAN", "program": "dft", "energy_above_hull_meV_per_atom": 3, "magnetic_order": "none"}, "notes_on_the_results": {"notes": ["The plasma frequency is 9.02 eV along c, 8.74 along a and 8.73 along b, with a root mean square of 8.83. On their own k-mesh, these sums have 0.28 states per eV and atom at the Fermi level.", "The resistivity times λ is 6.91 × 10⁻¹⁶ Ω m² along c, 7.19 along a and 7.54 along b, with a harmonic mean of 7.21."]}, "run_times": {"this_property": ["r²SCAN single point with band energies, 4 runs (6 atoms, 648 k-points): from 17 s (bands at 170 k-points) to 23 s (bands at 320 k-points) on 4 vCPUs (AMD EPYC), summing to 80 s.", "r²SCAN single point with band energies, 5 runs (6 atoms, 648 k-points): from 9 s (bands at 469 k-points) to 13 s (bands at 1,094 k-points) on 16 vCPUs (AMD EPYC), summing to 54 s.", "BoltzTraP2, band interpolation and Boltzmann transport, 3 runs (6 atoms): from 8 s (4 bands, 170 irreducible k-points) to 16 s (5 bands, 1,156 irreducible k-points) on 4 vCPUs (AMD EPYC), summing to 33 s.", "BoltzTraP2, band interpolation and Boltzmann transport (6 atoms, 5 bands, 3,284 irreducible k-points): 45 s on 32 vCPUs (AMD EPYC).", "Together these used 46 vCPU-minutes."]}}